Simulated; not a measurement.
{"formula": "Na2SrP4O12", "space_group": "P4/nbm", "property": "elastic stiffness", "method": {"name": "r²SCAN, from the stresses under strains of about 1% with the atoms relaxed, at 0 K", "program": "dft", "known_error": "In our tests of r²SCAN on semiconductors and insulators without moments, the bulk modulus was typically 6% from the measured one (167 crystals), and the shear modulus 4%, mostly too high (57)."}, "notes": ["The constants are the independent ones, in Voigt's notation, with x along a and y in the plane of a and b.", "The first three moduli are a polycrystal's, as Hill's means of Reuss's and Voigt's bounds, and they give the sound speeds and the Debye temperature. The hydrostatic bulk modulus is a single crystal's, in the limit of zero pressure. The minimum conductivity is Cahill's estimate of what vibrations alone would carry in the same solid fully disordered, at high temperature, and isn't the crystal's.", "An elastically stable crystal can still have unstable vibrations.", "The remaining notes are on the crystal's structure and ground state.", "The gap in r²SCAN is typically 20 to 30% too narrow, by our tests."], "structure": {"origin_choice": 2, "cell": {"a": 9.846, "c": 4.996}, "sites": [["Na", "4e", 0, 0, 0], ["Sr", "2a", 0.25, 0.25, 0], ["P", "8l", 0.5374, 0.25, 0.5], ["O", "8m", 0.1402, 0.8598, 0.3686], ["O", "16n", 0.0368, 0.1879, 0.272]], "relaxed_in": "r²SCAN", "starting_structure": "a measured one from the Crystallography Open Database"}, "values": {"bulk_modulus_GPa": 62.2, "shear_modulus_GPa": 39.0, "young_modulus_GPa": 96.9, "poisson_ratio": 0.24, "elastically_stable": true, "elastic_constants_GPa": {"C11": 119, "C12": 42.7, "C13": 37.5, "C33": 92.0, "C44": 38.4, "C66": 50.3}, "density_g_per_cm3": 3.08, "hydrostatic_bulk_modulus_GPa": 61.6, "bulk_modulus_bounds_GPa": [61.6, 62.8], "shear_modulus_bounds_GPa": [38.6, 39.5], "universal_anisotropy_index": 0.14, "bulk_over_shear_modulus": 1.59, "young_moduli_along_x_y_z_GPa": [96.1, 96.1, 74.6], "linear_compressibilities_along_x_y_z_per_TPa": [4.53, 4.53, 7.18], "longitudinal_sound_speed_km_per_s": 6.09, "transverse_sound_speed_km_per_s": 3.56, "mean_sound_speed_km_per_s": 3.95, "debye_temperature_K": 503, "minimum_lattice_thermal_conductivity_W_per_m_K": 1.3}, "ground_state": {"method": "r²SCAN", "program": "dft", "energy_above_hull_meV_per_atom": 0, "magnetic_order": "none"}, "run_times": {"this_property": ["r²SCAN relaxation in a fixed cell for the elastic constants, 5 runs (38 atoms, 54 k-points): from 15 s (4 steps) to 53 s (7 steps) on 16 vCPUs (AMD EPYC), summing to 2.9 min."]}}